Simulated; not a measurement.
{"formula": "Bi2Se", "space_group": "P-3m1", "property": "surface energy and work function", "of": {"face": "(0 0 0 1)", "terminations": ["Se, with Bi at 1.48 Å beneath it as cut", "Bi, with Bi at 1.70 Å and Bi at 4.37 Å beneath it as cut"]}, "method": {"name": "r²SCAN+rVV10 on a slab", "program": "dft", "known_error": "In our r²SCAN tests, work functions were 0.2 eV too low on average and up to 0.7 (37 faces of 16 crystals), and five elements' mean surface energies within 21% of measurement; compounds' are untested."}, "notes": ["The surface stress is rough: in our test on one face of a metal, it went from 0.8 to 1.9 N/m with the mesh and the thickness.", "Layers, chains or molecules can stay where the learned potential left them, with forces under the limit, so the outer atoms' moves are unsure.", "The cut breaks only long contacts, 18.5 Bi–Se (3.52 Å) per nm², for the two new faces together.", "The slab's two sides differ, so its energy and stress are their means, and any pair of numbers is in the order of the terminations.", "The slab is bare and stoichiometric. A learned potential (PET-OMat) chose its cut and starting positions, from which r²SCAN+rVV10 relaxed it, with its middle held. A reconstruction may have been missed, and no other thickness was tried.", "The values leave out spin–orbit coupling."], "caution": "The crystal's structure or ground state is in some doubt; see the notes after the results.", "values": {"mean_surface_energy_J_per_m2": 0.23, "work_function_eV": [5.0, 4.11], "mean_tensile_surface_stress_averaged_over_directions_N_per_m": 0.6, "outer_atoms_move_out_from_slab_middle_A": [{"Se": 0.0}, {"Bi": 0.01}]}, "structure": {"cell": {"a": 4.328, "c": 17.605}, "sites": [["Bi", "2c", 0, 0, 0.3276], ["Bi", "2d", "1/3", "2/3", 0.1028], ["Bi", "2d", "1/3", "2/3", 0.4239], ["Se", "1a", 0, 0, 0], ["Se", "2d", "1/3", "2/3", 0.8134]], "relaxed_in": "r²SCAN+rVV10", "starting_structure": "a guess, made by putting other elements into a structure that a learned potential had relaxed, and scaling its cell", "slab": {"atoms": 9, "thickness_A": 17.6, "surface_cell": {"a": 4.33, "b": 4.33, "gamma": 120.0}}}, "ground_state": {"method": "r²SCAN+rVV10", "program": "dft", "energy_above_hull_meV_per_atom": 7, "magnetic_order": "none"}, "notes_on_the_results": {"notes": ["Another cut of this face gives 0.26 J/m².", "The remaining notes are on the crystal's structure and ground state.", "The ground state's bands, in r²SCAN+rVV10, touch or overlap only slightly, and that functional can close a real gap.", "Spin–orbit coupling takes the ground state's density of states at the Fermi level from 0.05 to 0.08 per eV per atom."]}, "run_times": {"this_property": ["The learned potential PET-OMat, first guess at the structure, which DFT may not use (9 atoms): 10 s on 4 vCPUs (Intel Xeon).", "The learned potential PET-OMat, screening and relaxations of candidate slabs, 3 runs (at most 128 atoms): from 46 s (1 face) to 4.4 min (14 faces) on 16 vCPUs, summing to 6.3 min.", "r²SCAN+rVV10 relaxation in a fixed cell, 5 runs (cell with vacuum): from 10 s (9 atoms, 81 k-points, 7 steps) to 92 s (27 atoms, 18 k-points, 7 steps) on 16 vCPUs (AMD EPYC), summing to 4.1 min.", "r²SCAN+rVV10 single point, 2 runs (9 atoms, 169 k-points, cell with vacuum): 16 to 24 s each on 4 vCPUs (AMD EPYC).", "r²SCAN+rVV10 single point, 6 runs: from 11 s (9 atoms, 676 k-points) to 51 s (27 atoms, 39 k-points, cell with vacuum) on 16 vCPUs (AMD EPYC), summing to 3.7 min.", "Together these used 3.8 vCPU-hours.", "These runs were for 5 cuts of its faces together."]}}